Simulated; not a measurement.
{"material": "amorphous As₄₀Se₄₀Te₂₀", "nominal_atomic_percent": {"As": 40.0, "Se": 40.0, "Te": 20.0}, "how_its_cells_were_made": "A learned potential (a NEP) cooled 6 melts of about 100 atoms (starting temperature 1200 K) at 0.7 K/ps, under 0.3 GPa, and another, PET-MAD, annealed them. VASP, in r²SCAN+rVV10 without spin, then relaxed each glass's atoms and volume at 0 K. The melts were cooled under a load, which was chosen to bring six trial glasses near their measured densities. So fast a quench leaves more disorder than a real glass has, and the composition may really crystallise or unmix.", "cell": "Number 3 of 6. One cell's values scatter about the glass's.", "atoms_in_the_cell": {"As": 40, "Se": 40, "Te": 20}, "structure": {"method": "A learned potential's quench, last relaxed in r²SCAN+rVV10 by our DFT code.", "cubic_cell_side_angstrom": 14.495, "positions_angstrom": {"As": [[10.08, 10.39, 11.94], [5.6, 11.08, 14.09], [2.58, 13.12, 12.9], [7.59, 12.26, 3.26], [0.6, 11.92, 5.92], [4.33, 7.08, 0.99], [10.37, 10.45, 2.0], [1.89, 1.33, 1.98], [0.79, 6.24, 5.83], [8.16, 10.82, 7.96], [12.52, 8.44, 13.93], [7.19, 5.51, 5.4], [13.21, 0.21, 7.52], [0.32, 10.82, 0.28], [10.28, 13.49, 6.31], [5.73, 3.07, 10.82], [11.97, 9.51, 5.57], [11.55, 3.84, 5.47], [7.37, 1.2, 11.04], [4.78, 8.82, 9.5], [14.02, 11.85, 11.28], [2.44, 2.96, 3.77], [13.25, 8.88, 3.54], [13.24, 5.17, 12.19], [8.54, 4.78, 10.1], [10.92, 12.89, 9.86], [5.22, 6.96, 4.96], [7.58, 10.44, 11.45], [4.68, 9.86, 7.16], [10.45, 4.89, 8.51], [2.43, 12.16, 0.77], [8.96, 4.25, 13.37], [4.87, 2.65, 6.51], [14.29, 2.38, 1.07], [10.12, 13.46, 0.74], [1.04, 2.55, 6.67], [8.84, 13.37, 13.09], [3.5, 1.08, 5.09], [1.72, 5.02, 0.84], [11.71, 6.38, 5.75]], "Se": [[14.41, 14.27, 10.51], [1.76, 11.13, 11.66], [0.74, 2.07, 13.33], [11.05, 0.48, 8.58], [6.46, 8.8, 5.91], [10.82, 14.19, 11.93], [12.16, 0.02, 5.25], [6.49, 9.01, 13.03], [6.74, 5.3, 7.75], [13.09, 0.38, 1.61], [3.53, 10.06, 0.19], [8.41, 14.29, 2.19], [11.09, 1.1, 0.37], [5.99, 3.54, 4.62], [12.7, 2.96, 12.44], [0.12, 2.95, 4.51], [13.55, 2.57, 8.02], [13.31, 10.8, 7.1], [7.59, 8.94, 9.53], [13.38, 12.35, 13.58], [2.19, 4.66, 7.03], [5.99, 11.81, 7.65], [4.8, 12.53, 12.28], [4.06, 4.69, 1.25], [3.73, 1.92, 11.37], [1.04, 13.95, 3.06], [12.64, 6.06, 14.38], [1.91, 7.33, 1.46], [8.58, 5.79, 0.75], [7.56, 0.91, 13.41], [9.35, 2.56, 10.71], [2.31, 8.1, 6.32], [10.12, 8.84, 13.77], [9.85, 6.82, 7.16], [9.69, 3.28, 6.87], [5.75, 7.81, 2.74], [9.74, 5.96, 11.85], [7.98, 10.57, 1.57], [10.83, 3.35, 3.22], [8.53, 12.7, 9.46]], "Te": [[10.02, 11.16, 4.65], [6.33, 4.44, 12.97], [4.49, 6.34, 8.72], [8.46, 3.92, 2.45], [13.55, 11.34, 2.55], [1.64, 9.87, 4.56], [10.88, 8.85, 9.99], [1.93, 7.81, 12.43], [13.49, 6.48, 7.69], [2.04, 7.98, 9.66], [2.13, 14.15, 9.26], [1.58, 5.01, 12.57], [4.93, 12.49, 2.83], [13.3, 8.68, 11.37], [6.58, 0.93, 7.57], [5.12, 0.71, 3.02], [3.37, 1.49, 14.02], [8.17, 0.35, 5.34], [2.02, 11.67, 8.12], [10.84, 7.98, 2.7]]}}, "density": {"method": "The volume that VASP's r²SCAN+rVV10 gave after the learned potential's quench.", "known_error": "It was about 4% under the measured density in 32 chalcogenide glasses and films.", "g_per_cm3": 4.75}, "thermal_conductivity": {"method": "Calculated by the harmonic theory of Allen and Feldman, in r²SCAN+rVV10 without spin, by our plane-wave PAW DFT code. That relaxed the cell's atoms again at its volume, to 0.003 eV/Å, and found its force constants by perturbation theory, at 300 eV and Γ. They were interpolated to 4×4×4 wavevectors, with the long-ranged forces of the Born charges. A mode's diffusivity sums its couplings to the others by the heat flux, and we gave that sum's delta function a Gaussian's standard deviation of 0.36 meV, which is four spacings of the lower half of the modes. The modes have Bose–Einstein statistics, and the structure is frozen at every temperature. Anharmonicity, the long free paths of sound waves, any electrons' heat and a film's interfaces are left out.", "known_error": "It usually reads low, and it failed its check on changes. For about 35 chalcogenide glasses and films at room temperature, it gave a median of about 0.75 of the measured value, and 0.6 to 1.15 for eight in ten. Most bulk selenides read about 0.7, as did Ge₂Sb₂Te₅, the best-measured film, while one laboratory's films and two Te-rich glasses mostly read high. It followed the changes among bulk Ge–Ga–Se glasses, but among like tellurides it did worse than assuming none. Other temperatures are unchecked, and many such glasses soften or crystallise below 600 K.", "at_300_k_w_per_m_k": 0.147, "along_x_y_and_z_at_300_k_w_per_m_k": [0.164, 0.132, 0.145], "by_temperature_w_per_m_k": {"100 K": 0.135, "150 K": 0.142, "200 K": 0.144, "250 K": 0.146, "300 K": 0.147, "400 K": 0.147, "500 K": 0.148, "600 K": 0.148}}, "dielectric_response": {"method": "Perturbation theory in r²SCAN+rVV10 by our DFT code, on one shifted k-point, with the ions' part from the harmonic modes at Γ. One soft mode can dominate that part in a cell.", "known_error": "These weren't checked against measurements, and defect levels in a quenched cell's gap can inflate them. In 99 chalcogenide cells the electronic constant was a median 6% above that of a method in VASP, and the static one 9%. In this cell, the program warned that the k-points may be too few for this response.", "electronic_dielectric_constant": 11.3, "static_dielectric_constant": 19.8, "mean_born_charges_e": {"As": 1.39, "Se": -1.3, "Te": -0.19}}, "run_times": ["r²SCAN+rVV10 relaxation, perturbation theory with a field and Allen–Feldman sums in our DFT code (100 atoms): 1,189 s on 16 vCPUs (AMD EPYC)."]}